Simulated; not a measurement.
{"material": "amorphous Zr₆₂Nb₂₄Hf₁₄ oxide", "nominal_atomic_percent": {"Hf": 4.49, "Nb": 7.69, "O": 67.95, "Zr": 19.87}, "how_its_cells_were_made": "The learned potential PET-MAD-S 1.6 cooled 6 melts of about 102 atoms (starting temperature 3600 to 4400 K) at 79 to 97 K/ps, with its pressure corrected to DFT's, to 45% of their starting temperature, and then to 300 K in a few ps. VASP, in r²SCAN+rVV10 without spin, then relaxed each glass's atoms and volume at 0 K. Springs kept the hot anions from pairing. So fast a quench leaves more disorder than a real glass has, and the composition may really crystallise or unmix.", "cell": "Number 5 of 6. One cell's values scatter about the glass's.", "atoms_in_the_cell": {"Hf": 4, "Nb": 8, "O": 70, "Zr": 21}, "structure": {"method": "A learned potential's quench, last relaxed in r²SCAN+rVV10 by our DFT code.", "cubic_cell_side_angstrom": 10.819, "positions_angstrom": {"Hf": [[10.68, 8.85, 10.1], [3.35, 4.97, 0.68], [7.44, 8.57, 8.91], [1.77, 7.55, 2.47]], "Nb": [[1.15, 5.65, 8.51], [5.4, 10.81, 9.26], [7.03, 2.61, 10.07], [5.66, 9.69, 6.03], [9.36, 2.28, 2.9], [4.43, 5.46, 4.16], [2.38, 7.15, 5.91], [3.82, 10.54, 2.88]], "O": [[10.78, 1.81, 1.66], [1.02, 7.24, 4.43], [4.86, 2.39, 5.69], [3.77, 5.86, 6.12], [8.08, 1.73, 0.8], [3.88, 3.48, 10.25], [10.43, 0.31, 3.71], [1.83, 1.72, 4.19], [7.04, 8.87, 4.87], [6.9, 10.17, 10.42], [9.27, 10.54, 5.99], [7.88, 2.73, 6.07], [4.54, 10.56, 7.41], [9.88, 9.09, 2.56], [2.27, 1.44, 6.89], [2.59, 0.56, 1.64], [6.46, 3.83, 0.62], [2.64, 3.17, 1.65], [10.07, 2.55, 4.58], [3.07, 4.1, 4.6], [6.19, 1.65, 8.54], [2.75, 6.62, 8.2], [2.15, 9.49, 3.18], [5.38, 1.26, 0.07], [7.57, 4.03, 9.04], [8.76, 5.39, 5.54], [1.64, 4.19, 7.5], [10.33, 10.62, 0.2], [5.94, 7.85, 6.93], [3.47, 0.12, 9.56], [5.23, 8.72, 9.42], [4.71, 5.54, 2.17], [6.82, 6.57, 9.09], [9.99, 3.77, 10.52], [8.6, 7.45, 7.52], [3.13, 8.66, 6.49], [10.65, 6.66, 9.84], [1.06, 8.76, 0.91], [10.03, 4.98, 8.04], [1.66, 5.08, 10.31], [5.99, 6.11, 4.86], [9.43, 8.01, 5.08], [0.41, 4.65, 5.07], [9.37, 9.6, 8.55], [1.8, 5.43, 2.17], [8.67, 5.66, 0.72], [6.91, 10.16, 7.79], [4.43, 9.96, 4.64], [4.81, 9.6, 1.63], [8.61, 1.63, 9.14], [0.66, 7.04, 6.95], [6.66, 0.46, 5.64], [5.28, 1.05, 2.93], [10.22, 1.93, 7.08], [1.33, 1.76, 9.87], [3.17, 7.29, 1.06], [4.5, 6.07, 10.15], [8.19, 6.43, 3.28], [10.43, 4.15, 2.61], [5.64, 3.93, 3.63], [6.57, 7.04, 1.3], [3.36, 7.07, 3.95], [10.54, 6.82, 2.12], [7.49, 9.43, 2.28], [1.11, 9.21, 8.63], [8.7, 8.06, 10.47], [0.99, 10.01, 6.2], [7.96, 3.5, 3.06], [4.72, 4.28, 7.79], [7.91, 0.95, 3.34]], "Zr": [[6.72, 0.28, 1.52], [1.56, 3.48, 3.33], [10.26, 1.79, 10.35], [10.15, 6.09, 4.11], [3.42, 3.3, 6.61], [8.16, 1.04, 7.2], [7.58, 7.08, 5.69], [4.96, 7.76, 0.42], [8.73, 9.86, 4.01], [9.8, 3.85, 6.36], [0.0, 5.18, 0.85], [0.49, 1.01, 5.55], [8.65, 5.72, 9.45], [3.08, 1.84, 0.02], [2.51, 10.4, 7.67], [0.61, 10.52, 2.0], [8.53, 7.68, 1.67], [4.86, 6.18, 8.17], [10.25, 8.81, 6.92], [6.43, 2.29, 4.53], [6.81, 5.02, 2.14]]}}, "density": {"method": "The volume that VASP's r²SCAN+rVV10 gave after the learned potential's quench.", "known_error": "It was 4% from the measured density (root mean square) in 45 oxide glasses and dense films.", "g_per_cm3": 5.89}, "thermal_conductivity": {"method": "Calculated by the harmonic theory of Allen and Feldman, in r²SCAN+rVV10 without spin, by our plane-wave PAW DFT code. That relaxed the cell's atoms again at its volume, to 0.003 eV/Å, and found its force constants by perturbation theory, at 500 eV and Γ. They were interpolated to 4×4×4 wavevectors, with the long-ranged forces of the Born charges. A mode's diffusivity sums its couplings to the others by the heat flux, and we gave that sum's delta function a Gaussian's standard deviation of 1.1 meV, which is four spacings of the lower half of the modes. The modes have Bose–Einstein statistics, and the structure is frozen at every temperature. Anharmonicity, the long free paths of sound waves, any electrons' heat and a film's interfaces are left out.", "known_error": "It usually reads low, and it failed its check on films. For about 55 bulk oxide glasses at room temperature, it gave a median 0.8 of the measured value, and 0.65 to 1.1 for eight in ten. About a quarter of those were measured as diffusivities, which we multiplied by our own heat capacities. For 19 oxide and nitride films the median was 0.8 too, but that range was 0.5 to 1.6, and it predicted the changes between one laboratory's films no better than assuming none. In–Zn and In–Ga–Zn oxides read 0.45 to 0.75, and no oxide of Hf or Zr could be checked. Other temperatures are nearly unchecked, and the cold values can be much lower still, as Si₃N₄'s was at 100 K.", "cautions": ["Some of these results are doubtful; see the notes after them."], "at_300_k_w_per_m_k": 1.01, "along_x_y_and_z_at_300_k_w_per_m_k": [1.02, 1.01, 1.01], "by_temperature_w_per_m_k": {"100 K": 0.492, "150 K": 0.69, "200 K": 0.835, "250 K": 0.938, "300 K": 1.01, "400 K": 1.1, "500 K": 1.16, "600 K": 1.19}, "notes_on_the_results": {"cautions": ["In this cell, some interpolated modes away from Γ are imaginary, and are left out.", "In this cell, halving or doubling the Gaussian changes the value at 100 K by 11%."]}}, "dielectric_response": {"method": "Perturbation theory in r²SCAN+rVV10 by our DFT code, on a shifted 2×2×2 mesh, with the ions' part from the harmonic modes at Γ. One soft mode can dominate that part in a cell.", "known_error": "These weren't themselves checked against measurements. In 356 oxide cells both constants were a median 2% above those of a method in VASP, whose static constant erred by about 25% against measured oxides. That one was 1.6 to 1.8 times too high for five of nine films with much La or Zr, and only 0.4 to 0.6 of the four highest measured constants, those of Nb₂O₅, SrTa₂O₆, LaLuO₃ and a bismuth borate.", "electronic_dielectric_constant": 4.89, "static_dielectric_constant": 25.9, "mean_born_charges_e": {"Hf": 5.25, "Nb": 6.01, "O": -2.58, "Zr": 5.31}}, "run_times": ["r²SCAN+rVV10 relaxation, perturbation theory with a field and Allen–Feldman sums in our DFT code (103 atoms): 672 s on 16 vCPUs (AMD EPYC)."]}